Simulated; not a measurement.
{"formula": "(H3O)Al(H5O2)F5·2H2O", "space_group": "Pc", "property": "surface energy and band edges", "of": {"face": "(1 0 0)", "terminations": ["half a plane of F, with 2 H at 0.16 Å beneath it as cut", "half a plane of F, with H at 1.16 Å beneath it as cut"]}, "method": {"name": "r²SCAN+rVV10 on a slab", "program": "dft"}, "notes": ["The cut leaves half of one plane on each side, and a face that ends in a whole plane can have very different values.", "The slab's two sides differ, so its energy and stress are their means, and any pair of numbers is in the order of the terminations.", "The slab is bare and stoichiometric. A learned potential (PET-OMat) chose its cut.", "The remaining notes are on the crystal's structure and ground state.", "The gap in r²SCAN+rVV10 is typically 20 to 30% too narrow, by our tests."], "caution": "Some of these results are doubtful; see the notes after them.", "values": {"mean_surface_energy_J_per_m2": null, "ionisation_energy_eV": null, "electron_affinity_eV": null}, "structure": {"cell": {"a": 7.798, "b": 3.635, "c": 13.51, "beta": 108.46}, "sites": [["Al", "2a", -0.0009, 0.017, 0.0008], ["O", "2a", 0.1544, 0.3878, 0.7855], ["O", "2a", 0.4704, 0.3087, 0.1751], ["O", "2a", 0.5001, 0.3542, 0.4966], ["O", "2a", 0.5375, 0.3173, 0.8339], ["O", "2a", 0.8506, 0.3864, 0.216], ["H", "2a", 0.1671, 0.2188, 0.7307], ["H", "2a", 0.1678, 0.2412, 0.8497], ["H", "2a", 0.3463, 0.2109, 0.1543], ["H", "2a", 0.3911, 0.2003, 0.4792], ["H", "2a", 0.4849, 0.4365, 0.1142], ["H", "2a", 0.5065, 0.4831, 0.7632], ["H", "2a", 0.5217, 0.4548, 0.8956], ["H", "2a", 0.606, 0.1915, 0.519], ["H", "2a", 0.6623, 0.2133, 0.8515], ["H", "2a", 0.8336, 0.2431, 0.1509], ["H", "2a", 0.8326, 0.2178, 0.2692], ["H", "2a", 1.003, 0.4964, 0.251], ["F", "2a", 0.1501, 0.0231, 0.1316], ["F", "2a", 0.1887, 0.0199, 0.952], ["F", "2a", 0.8067, 0.0243, 0.0477], ["F", "2a", 0.8437, 0.0244, 0.8693], ["F", "2a", 0.9975, 0.4809, 0.4997]], "relaxed_in": "r²SCAN+rVV10", "starting_structure": "a calculated one from the Materials Project", "slab": {"atoms": 138, "thickness_A": 22.2, "surface_cell": {"a": 3.64, "b": 13.51, "gamma": 90.0}}}, "ground_state": {"method": "r²SCAN+rVV10", "program": "dft", "energy_above_hull_meV_per_atom": 0, "magnetic_order": "none"}, "notes_on_the_results": {"notes": ["As cut, the slab has an electric field inside, from a polar cut or from charge that passes between its sides, and it wasn't relaxed. Another termination of this face needn't have one. Such a field tilts a slab's levels, and makes its energy depend on its thickness. So its figures are unreliable, and none is given as a value.", "The cut breaks 2.0 Al–F (1.80 Å) bonds per nm², besides 6.1 H–F (1.56 to 1.61 Å) contacts and 2.0 H···F (1.70 Å) hydrogen bonds, for the two new faces together."], "on_the_method": {"known_error": "None applies, since it gives no value."}}, "run_times": {"this_property": ["The learned potential PET-OMat, first guess at the structure, which DFT may not use (46 atoms): 18 s on 4 vCPUs (AMD EPYC).", "The learned potential PET-OMat, screening and relaxations of candidate slabs, 7 runs: from 18 s (at most 128 atoms) to 25 min (at most 200 atoms, 8 faces) on 16 vCPUs, summing to 65 min.", "r²SCAN+rVV10 single point, 29 runs: from 10 s (46 atoms, 36 k-points) to 15 min (276 atoms, 28 k-points, cell with vacuum) on 16 vCPUs, summing to 68 min.", "r²SCAN+rVV10 relaxation in a fixed cell, 6 runs (cell with vacuum): from 75 s (92 atoms, 5 k-points, 21 steps) to 3.7 min (230 atoms, 6 k-points, 10 steps) on 16 vCPUs (Intel Xeon), summing to 13 min.", "r²SCAN+rVV10 single point with band energies, 4 runs: from 8 s (46 atoms, 18 k-points, bands at 1 k-point) to 5.3 min (230 atoms, 6 k-points, bands at 17 k-points, cell with vacuum) on 16 vCPUs (Intel Xeon), summing to 11 min.", "HSE06 single point with band energies (46 atoms, 18 k-points, bands at 1 k-point): 45 s on 16 vCPUs (Intel Xeon).", "HSE06 single point, 3 runs (cell with vacuum): from 74 s (138 atoms, 2 k-points) to 95 s (92 atoms, 4 k-points) on 16 vCPUs (Intel Xeon), summing to 4.3 min.", "Together these used 43 vCPU-hours.", "These runs were for 9 cuts of its faces together."]}}